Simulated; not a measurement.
{"formula": "Mg2HgSe3", "space_group": "Cc", "property": "Bader charges", "method": {"name": "r²SCAN+rVV10, with Bader's analysis of the density", "program": "our DFT code", "known_error": "In our tests on over 100 crystals, our DFT code's and VASP's mean charges of an element differed by 0.01 e in the median, and by about 0.3 e at most, in perchlorates, where our DFT code's match a calculation with all the electrons."}, "notes": ["Sites are numbered by element in the order of the structure's list, and are given only where an element's atoms differ by 0.05 e or more.", "A Bader charge is not an oxidation state: in a salt it's usually smaller, and in an alloy it also counts how the atoms share the space.", "Our own script averages the atoms' charges, and gives any maximum of the density on a bond between two like atoms of a non-metal or metalloid to those atoms.", "The values leave out spin–orbit coupling.", "The remaining notes are on the crystal's structure and ground state.", "The gap in r²SCAN+rVV10 is typically 20 to 30% too narrow, by our tests."], "values": {"mean_charges_e": {"Mg": 1.65, "Hg": 0.44, "Se": -1.25}, "charges_of_unlike_sites_e": {"Se1": -1.05, "Se2": -1.35, "Se3": -1.34}, "mean_basin_volumes_Å3": {"Mg": 6.8, "Hg": 26.9, "Se": 40.4}}, "structure": {"cell": {"a": 7.338, "b": 12.708, "c": 7.362, "beta": 109.62}, "sites": [["Mg", "4a", 0, 0.0822, 0], ["Mg", "4a", 0.0043, 0.249, 0.5005], ["Hg", "4a", 0.0033, 0.4138, 0.0002], ["Se", "4a", 0.3706, 0.0878, 0.1162], ["Se", "4a", 0.3745, 0.257, 0.6311], ["Se", "4a", 0.3895, 0.4162, 0.1309]], "relaxed_in": "r²SCAN+rVV10", "starting_structure": "a calculated one from the Alexandria database"}, "ground_state": {"method": "r²SCAN+rVV10", "program": "our DFT code", "energy_above_hull_meV_per_atom": 33, "magnetic_order": "none"}, "run_times": {"this_property": ["Our DFT code, r²SCAN+rVV10 single point with Bader charges (12 atoms, 5×5×5 k-mesh): 11 s on 16 vCPUs (AMD EPYC)."]}}